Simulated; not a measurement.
{"material": "amorphous Si₇₄B₂₆ oxide", "family": "silicate glasses and oxynitrides", "design": {"base": "Si", "second": "B", "second_percent": 26, "third": null, "third_percent": 0, "fourth": null, "fourth_percent": 0, "nitrogen": 0}, "nominal_atomic_percent": {"B": 9.06, "O": 65.16, "Si": 25.78}, "method": "One cell of this glass, which learned potentials quenched from the melt and DFT then relaxed. One cell's values scatter about the glass's. Springs kept the hot anions from pairing. So fast a quench leaves more disorder than a real glass has, and the composition may really crystallise or unmix. VASP then calculated the cells in r²SCAN+rVV10 at one k-point, without spin. A cell counts as relaxed if no force is over 0.15 eV/Å. A learned potential proposes how the ions follow a strain or a field, and directions in which it slides are pinned. That can leave one cell's modulus a fifth too high. The moduli are Voigt's averages, an upper bound. Neighbours are counted within 1.32 times the cation's usual distance to its three nearest anions, and their means are over the cations. The mean bond length averages each kind of bond's median. The formation energy is from the elements' crystals and molecules, whose runs had their own cutoff and k-meshes, with no correction. The electrons' responses are plain r²SCAN's. The spectrum is of independent electrons on a finer mesh, with the empty bands raised by HSE06's shift. Tauc's line is fitted where α is 30,000 to 200,000 per cm, and no gap is given where it ends well below the cells' lowest transitions. The index is at 633 nm, from ε∞ in a finite field, with that spectrum's dispersion.", "check_against_measurements": {"summary": "Against measurements on dense films and bulk glasses of oxides and oxynitrides, this method's mean error, and its root-mean-square error in a change, were: density 1% low and 5% (45 cases); Young's modulus 18% low and 21% (29 cases); index 1% high and 3% (34 cases); dielectric constant κ 3% low and 37% (76 cases); Tauc gap 13% low and 23% (31 cases, and 1 with no value). Over amorphous materials of all sorts, they were 1% high and 2% for 50 bond lengths, and 1% high and 13% for 53 coordination numbers. No formation energy or thermal conductivity was compared.", "properties": {"density": {"bar": "met", "least_change_taken_as_resolved": "12%"}, "Young's modulus": {"bar": "missed, with an error in a change of 21% (23% among films), against a bar of 11% and 64% for predicting no change", "least_change_taken_as_resolved": "26%"}, "refractive index": {"bar": "missed, with an error in a change of 4.1% among films, against a bar of 3.5% and 19% for predicting no change", "least_change_taken_as_resolved": "7%"}, "dielectric constant κ": {"bar": "missed, with an error in a change of 37% (45% among films), against a bar of 15% and 90% for predicting no change", "least_change_taken_as_resolved": "57%"}, "Tauc gap": {"bar": "missed, with an error in a change of 23%, against a bar of 9% and 39% for predicting no change", "least_change_taken_as_resolved": "26%"}, "mean bond length": {"bar": "missed, with an error in a change of 2.7% among films, against a bar of 2% and 22% for predicting no change", "least_change_taken_as_resolved": "4%"}, "mean coordination number": {"bar": "missed, with an error in a change of 13% (15% among films), against a bar of 10% and 69% for predicting no change", "least_change_taken_as_resolved": "17%"}}}, "atoms_in_the_cell": {"B": 10, "O": 67, "Si": 26}, "density_g_per_cm3": 2.215, "youngs_modulus_gpa": 58.533, "mean_coordination": 3.694, "mean_bond_length_angstrom": 1.564, "formation_energy_ev_per_atom": -2.835, "static_dielectric_constant": 3.854, "refractive_index": 1.482, "tauc_gap_ev": 7.889, "bulk_modulus_gpa": 32.088, "shear_modulus_gpa": 24.471, "electronic_dielectric_constant": 2.172, "hse06_gap_between_levels_at_gamma_ev": 7.062, "failures": [], "structure_from_the_learned_potential": {"cubic_cell_side_angstrom": 11.282, "positions_angstrom": {"B": [[8.405, 2.803, 10.249], [0.224, 10.353, 8.991], [4.252, 8.952, 4.23], [10.406, 3.116, 7.019], [0.53, 10.99, 3.843], [4.26, 7.076, 8.821], [1.674, 4.538, 0.424], [1.411, 3.889, 7.898], [8.708, 3.743, 5.274], [4.151, 7.254, 2.394]], "O": [[0.767, 5.269, 1.137], [1.44, 3.187, 0.314], [1.094, 9.799, 3.486], [0.299, 10.038, 0.644], [10.248, 8.796, 4.692], [0.5, 0.043, 5.15], [1.107, 7.338, 3.928], [2.223, 4.136, 6.828], [0.061, 3.713, 7.822], [1.994, 4.978, 4.386], [11.118, 7.635, 10.899], [4.154, 1.039, 3.208], [9.445, 5.505, 1.045], [1.779, 0.746, 1.102], [3.966, 5.75, 8.792], [3.818, 9.219, 5.488], [7.857, 7.872, 5.023], [2.804, 5.074, 11.126], [8.398, 2.467, 4.764], [2.728, 2.95, 2.485], [8.332, 8.421, 9.17], [9.144, 9.236, 0.308], [0.237, 6.099, 6.042], [10.363, 7.879, 7.55], [8.35, 2.637, 0.266], [5.84, 11.175, 1.494], [6.768, 9.733, 10.788], [0.917, 0.237, 8.962], [1.019, 2.654, 4.979], [3.668, 3.019, 4.934], [5.694, 0.855, 10.297], [3.392, 1.178, 9.111], [6.143, 5.963, 4.02], [4.828, 7.625, 9.953], [8.578, 10.78, 4.509], [4.261, 8.075, 1.317], [2.995, 10.286, 7.694], [8.459, 2.994, 9.048], [1.076, 6.705, 8.67], [4.304, 5.901, 2.237], [8.626, 1.268, 2.496], [1.613, 8.264, 6.621], [3.946, 7.762, 3.642], [10.56, 1.773, 6.712], [2.022, 3.884, 9.098], [4.58, 3.415, 9.716], [5.296, 3.544, 2.975], [2.428, 7.917, 10.751], [4.207, 10.015, 10.949], [3.864, 1.953, 0.374], [6.786, 5.126, 1.562], [5.055, 9.853, 3.592], [10.664, 8.174, 2.182], [1.965, 1.293, 6.912], [7.577, 7.198, 0.144], [3.988, 7.847, 7.731], [10.293, 3.291, 1.998], [0.959, 9.225, 9.155], [8.62, 9.59, 6.766], [10.813, 5.341, 3.47], [10.409, 1.102, 0.55], [8.228, 6.89, 2.773], [9.466, 3.872, 6.4], [10.167, 10.277, 8.764], [6.512, 0.808, 3.932], [8.314, 4.968, 4.724], [11.225, 0.44, 2.865]], "Si": [[0.686, 5.898, 4.478], [3.388, 4.537, 9.677], [10.617, 8.744, 0.687], [2.247, 3.677, 5.297], [8.001, 6.183, 1.335], [1.085, 7.802, 9.886], [0.508, 7.22, 7.194], [5.63, 10.782, 11.221], [3.936, 8.412, 11.061], [7.921, 8.625, 10.724], [8.768, 9.272, 5.187], [10.664, 4.865, 1.914], [3.091, 8.891, 6.881], [9.424, 2.086, 1.379], [7.694, 6.423, 4.237], [9.361, 9.029, 8.08], [0.279, 0.236, 1.267], [5.409, 0.038, 3.043], [4.418, 1.855, 10.144], [8.102, 1.024, 4.011], [0.66, 1.416, 5.961], [5.629, 5.107, 2.719], [0.108, 8.523, 3.579], [2.354, 0.39, 8.199], [2.449, 2.195, 1.081], [4.029, 2.636, 3.409]]}}, "structure_relaxed_by_dft": {"cubic_cell_side_angstrom": 11.271, "positions_angstrom": {"B": [[8.578, 2.697, 10.137], [0.199, 10.352, 8.995], [4.255, 8.942, 4.247], [10.346, 3.108, 7.075], [0.525, 10.993, 3.844], [4.246, 7.091, 8.818], [1.688, 4.535, 0.426], [1.384, 3.907, 7.911], [8.714, 3.731, 5.261], [4.148, 7.24, 2.408]], "O": [[0.778, 5.265, 1.137], [1.453, 3.18, 0.311], [1.11, 9.806, 3.489], [0.293, 10.022, 0.626], [10.262, 8.783, 4.695], [0.476, 0.064, 5.148], [1.134, 7.337, 3.909], [2.184, 4.155, 6.826], [0.039, 3.713, 7.851], [2.001, 4.981, 4.377], [11.082, 7.618, 10.882], [4.142, 1.018, 3.249], [9.443, 5.511, 1.035], [1.794, 0.733, 1.107], [3.979, 5.758, 8.796], [3.795, 9.234, 5.491], [7.871, 7.856, 5.007], [2.824, 5.071, 11.125], [8.434, 2.452, 4.739], [2.718, 2.932, 2.5], [8.298, 8.436, 9.158], [9.118, 9.22, 0.319], [0.227, 6.107, 6.02], [10.323, 7.875, 7.539], [8.412, 2.647, 0.165], [5.816, 11.173, 1.506], [6.728, 9.705, 10.811], [0.9, 0.247, 8.994], [0.996, 2.663, 4.982], [3.65, 3.014, 4.95], [5.69, 0.848, 10.293], [3.371, 1.186, 9.134], [6.15, 5.933, 4.019], [4.807, 7.653, 9.95], [8.599, 10.764, 4.452], [4.221, 8.068, 1.33], [2.96, 10.296, 7.696], [8.725, 2.771, 8.929], [1.061, 6.702, 8.648], [4.316, 5.888, 2.235], [8.598, 1.284, 2.442], [1.577, 8.286, 6.61], [3.955, 7.746, 3.662], [10.527, 1.772, 6.735], [2.029, 3.9, 9.097], [4.59, 3.413, 9.706], [5.284, 3.519, 2.98], [2.402, 7.911, 10.741], [4.168, 10.022, 10.963], [3.878, 1.964, 0.393], [6.792, 5.093, 1.565], [5.085, 9.831, 3.617], [10.663, 8.174, 2.185], [1.934, 1.312, 6.931], [7.556, 7.176, 0.13], [3.943, 7.855, 7.732], [10.287, 3.292, 1.983], [0.927, 9.217, 9.15], [8.604, 9.599, 6.736], [10.805, 5.351, 3.46], [10.423, 1.103, 0.526], [8.205, 6.893, 2.754], [9.429, 3.875, 6.415], [10.134, 10.279, 8.748], [6.523, 0.808, 3.929], [8.334, 4.948, 4.678], [11.203, 0.436, 2.851]], "Si": [[0.694, 5.904, 4.463], [3.402, 4.542, 9.67], [10.598, 8.73, 0.686], [2.229, 3.683, 5.301], [7.99, 6.168, 1.322], [1.061, 7.793, 9.871], [0.483, 7.224, 7.178], [5.601, 10.771, 11.227], [3.902, 8.414, 11.066], [7.894, 8.614, 10.718], [8.772, 9.265, 5.16], [10.659, 4.87, 1.907], [3.06, 8.904, 6.878], [9.43, 2.091, 1.34], [7.701, 6.405, 4.224], [9.325, 9.035, 8.062], [0.29, 0.227, 1.256], [5.407, 0.03, 3.064], [4.419, 1.857, 10.146], [8.116, 1.026, 3.976], [0.631, 1.431, 5.973], [5.628, 5.08, 2.72], [0.131, 8.524, 3.576], [2.328, 0.409, 8.217], [2.452, 2.188, 1.088], [4.017, 2.618, 3.428]]}}, "run_times": ["melt and quench on the learned potential PET-MAD-S 1.6 (with VASP's single points, to correct its pressure) (103 atoms): 7,369 s on 4 vCPUs (AMD EPYC).", "r²SCAN+rVV10 relaxation in VASP, 6 runs (98 to 103 atoms): 194 to 592 s each on 16 vCPUs (AMD EPYC, Intel Xeon).", "r²SCAN response to a field in VASP, 4 runs (98 to 103 atoms): 655 to 1,531 s each on 16 vCPUs (AMD EPYC, Intel Xeon).", "r²SCAN response to a field in VASP (again, by damped steps, as the Born charges had missed their sum rule), 2 runs (98 to 103 atoms): 1,503 to 2,003 s each on 16 vCPUs (AMD EPYC, Intel Xeon).", "r²SCAN+rVV10 force constants in VASP, 4 runs (98 to 103 atoms): 421 to 739 s each on 16 vCPUs (AMD EPYC, Intel Xeon).", "r²SCAN+rVV10 elastic constants in VASP, 6 runs (98 to 103 atoms): 562 to 1,104 s each on 16 vCPUs (AMD EPYC, Intel Xeon).", "HSE06 levels in VASP, 4 runs (98 to 103 atoms): 85 to 225 s each on 16 vCPUs (AMD EPYC).", "r²SCAN optical spectrum in VASP, 4 runs (98 to 103 atoms): 430 to 717 s each on 16 vCPUs (AMD EPYC, Intel Xeon).", "melt and quench on the learned potential PET-MAD-S 1.6, 5 runs (98 to 103 atoms): 2,999 to 7,199 s each on 4 vCPUs (AMD EPYC, Intel Xeon)."]}